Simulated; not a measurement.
{"material": "amorphous SiO₂/largely crystalline HfO₂ with an oxide layer of 75% Ho and 25% Nb", "family": "dipole layers between amorphous silica and largely crystalline hafnia", "design": {"dopant": "Nb", "codopant": "Ho", "share": 75}, "added_cations_1e14_per_cm2": {"Ho": 5.44, "Nb": 1.81}, "method": "Learned potentials made this structure. NEP89 quenched the two films, and PET-MAD relaxed them, and then, with every mass set to 25 u, melted the middle of the stack at 5000 K, held it at 3200 K for 4.5 ps, cooled it to 1400 K in 9 ps and then to 100 K, and relaxed it. r²SCAN in our DFT code at 500 eV (PAW, Γ point, dipole correction) then relaxed it for up to 12 steps, towards 0.12 eV/Å. Atoms tagged 0 stayed where the potentials put them, and those tagged 2 moved as one body. The undoped stacks' and crystalline oxides' values were calculated beforehand in our DFT code, with the same PAW files. A threshold shift is the vacuum step of a blank, which is the same stack with a layer of HfO₂, less this stack's. The learned potential is poor for open 4f shells, so it melted Y in place of Ho, and only the DFT relaxation tells the two apart. There Ho is trivalent, with its 4f electrons held in the core, so their levels are left out of the gap.", "check_against_measurements": "This method missed its check: for six elements, differences between mean shifts were 0.32 V off, where 0.25 was allowed and predicting no change gives 0.44. That supports a large change's direction, and not its size. The other quantities are unchecked. No measured shift was compared for Ho. No measured shift was compared for Nb.", "limits": "There is no silicon channel, gate metal or fixed charge, and the layer was put at the interface by hand. The potentials have no explicit long-range electrostatics. PET-MAD's energies favour large dipoles more than r²SCAN's do, so it probably exaggerates differences between layers. The slab's free faces can set its gap. The melt's height is fixed by an assumed volume for each oxide, which the added thickness mostly repeats.", "note": "This is one small glass. Its step scatters from glass to glass by 0.6 to 1.2 V, depending on the layer, so only the mean of many is a prediction. A state's shares are as our DFT code divides it among the atoms, and another division would give other shares.", "caution": "Some of these results are doubtful; see the notes after them.", "zero_of_the_shifts": "The blank only adds HfO₂ to HfO₂, which should shift nothing, yet its vacuum step lies 0.26 ± 0.05 V from that of the stack with no layer, for an unknown cause. So the zero of these shifts is unsure by about that much, and those from the blank were mostly more negative than the measured ones.", "threshold_shift_of_all_cells_V": {"mean": -0.393, "standard_error": 0.077, "cells": 127, "mean_from_the_stack_with_no_layer": -0.137}, "r2SCAN": {"vacuum_step_hafnia_less_silica_eV": -0.091, "slab_gap_eV": 3.132, "highest_filled_state_shares": {"O": 0.95, "Si": 0.0, "Hf": 0.05, "Ho": 0.0, "Nb": 0.0}, "lowest_empty_state_shares": {"O": 0.32, "Si": 0.01, "Hf": 0.06, "Ho": 0.04, "Nb": 0.58}, "threshold_shift_V": -0.907, "largest_force_left_eV_per_angstrom": 0.116, "dopants": {"Ho": {"effective_coordination_number": 5.45, "oxygen_bond_angstrom": 2.267, "share_of_its_oxygens_on_Si": 0.43, "share_of_its_oxygens_on_Hf": 0.54}, "Nb": {"effective_coordination_number": 4.3, "oxygen_bond_angstrom": 1.903, "share_of_its_oxygens_on_Si": 0.2, "share_of_its_oxygens_on_Hf": 0.6}}, "Si_O_Si_bridges": 41, "oxygens_on_one_Si": 15, "O_O_bonds": 0}, "structure_from_the_learned_potentials": {"cell_angstrom": [10.5, 10.5, 30.0], "elements": "O O Si Si Si Si O Si O O O Si O O O O O O O O Si Si Si Si O O O O O O O Si O O O O O O Si O Si O O O Si Si Si Si O O Si Si Si O O O Si O O O O O O Si Si Si O O O O O O Hf O O O Hf O Hf O O Hf Hf O Hf O O O O Hf O Hf Hf O O O O O O O O O O O O O O O O Hf O O Hf Hf O Hf O O O O Hf Hf Hf O Hf Hf Hf Hf O O O O O O Hf O O O O Hf Hf O O Hf O O Ho O O O Ho Nb O O Ho O Ho O Ho Ho O O Nb O O O", "tags": "0100001111100111010100100100001000100110110110111110111110110001001100001121112222212221222111221122212121111112122221121212122112112221121121211111111111111111111111", "positions_angstrom": [[1.488, 1.186, 7.269], [4.237, 1.383, 10.515], [5.208, 3.607, 6.613], [2.001, 6.512, 8.834], [0.108, 1.765, 7.963], [2.524, 10.424, 7.043], [8.932, 5.302, 12.138], [0.017, 2.596, 15.902], [8.462, 0.332, 16.575], [9.354, 10.105, 10.766], [8.888, 2.78, 12.075], [10.142, 4.735, 8.263], [2.964, 9.984, 8.562], [1.441, 9.71, 10.841], [4.696, 9.589, 10.649], [10.038, 2.792, 14.322], [0.076, 7.246, 5.469], [3.091, 8.094, 12.424], [6.92, 10.474, 6.481], [4.876, 5.755, 10.285], [5.449, 0.636, 6.815], [6.545, 5.991, 6.754], [4.982, 4.501, 11.629], [3.738, 6.014, 6.478], [5.057, 3.62, 8.229], [5.251, 3.258, 12.802], [7.717, 6.801, 5.998], [5.443, 2.107, 6.136], [2.614, 6.814, 5.645], [1.752, 9.341, 6.111], [3.356, 4.363, 11.435], [5.653, 4.68, 9.292], [9.348, 0.839, 7.454], [1.266, 7.563, 7.837], [9.276, 0.341, 13.774], [9.539, 5.99, 7.442], [3.376, 6.123, 8.063], [7.48, 8.297, 11.23], [9.647, 4.108, 11.294], [9.103, 8.836, 6.584], [7.852, 9.646, 10.363], [0.336, 1.432, 9.544], [10.342, 3.314, 7.483], [2.652, 2.507, 12.98], [6.055, 5.0, 17.609], [9.23, 7.217, 6.398], [5.27, 0.508, 11.49], [9.752, 1.731, 13.114], [6.12, 3.787, 10.568], [9.346, 4.31, 9.682], [4.166, 2.279, 13.539], [4.172, 0.146, 9.44], [2.133, 3.973, 12.425], [7.707, 6.085, 14.492], [0.548, 7.678, 12.364], [2.181, 7.223, 10.24], [1.775, 8.225, 11.458], [7.96, 9.428, 8.678], [4.808, 0.798, 13.016], [0.444, 1.244, 12.12], [6.523, 4.466, 6.187], [3.907, 4.44, 6.05], [3.986, 0.092, 6.295], [0.287, 0.363, 10.786], [1.427, 7.761, 6.221], [8.323, 10.082, 7.252], [5.728, 5.599, 12.6], [0.407, 7.862, 15.167], [5.176, 6.732, 6.287], [1.083, 5.178, 8.874], [6.45, 5.825, 8.405], [5.37, 0.556, 8.434], [7.256, 1.843, 20.444], [4.496, 5.052, 18.333], [7.54, 4.294, 22.709], [10.491, 9.157, 17.383], [4.02, 7.296, 17.658], [9.337, 5.795, 20.627], [7.54, 8.075, 24.088], [0.545, 6.828, 22.506], [4.04, 4.3, 22.718], [5.79, 5.411, 22.992], [4.038, 8.078, 24.093], [0.338, 3.612, 19.555], [5.79, 0.166, 23.0], [0.54, 4.299, 22.718], [9.29, 1.529, 24.48], [5.742, 0.623, 16.616], [2.289, 1.534, 24.488], [4.04, 2.83, 24.112], [5.79, 1.531, 24.478], [0.686, 6.593, 20.254], [4.062, 4.443, 20.334], [0.56, 1.023, 15.949], [2.29, 9.226, 24.524], [2.29, 3.978, 24.531], [6.832, 0.337, 11.024], [0.033, 8.453, 20.1], [9.286, 3.974, 24.53], [0.543, 9.553, 22.708], [4.032, 1.581, 22.525], [2.257, 0.384, 20.936], [2.288, 6.784, 24.471], [2.751, 2.831, 20.44], [7.538, 1.576, 22.523], [3.04, 2.395, 17.7], [2.799, 8.676, 16.716], [9.252, 0.697, 20.752], [5.677, 5.48, 20.899], [4.033, 1.178, 20.386], [5.351, 2.796, 20.269], [4.028, 6.829, 22.507], [9.577, 9.85, 19.19], [0.542, 8.076, 24.092], [5.792, 9.222, 24.52], [2.29, 0.172, 23.005], [7.54, 9.549, 22.701], [10.423, 6.154, 18.236], [5.607, 6.022, 16.381], [4.038, 9.553, 22.708], [1.045, 7.429, 17.149], [0.54, 2.829, 24.112], [6.009, 9.779, 18.355], [9.291, 6.779, 24.46], [9.724, 9.847, 15.51], [9.29, 5.41, 22.992], [2.29, 5.416, 22.996], [3.121, 3.815, 16.457], [5.819, 0.256, 20.865], [5.793, 3.976, 24.53], [8.173, 8.573, 14.853], [2.291, 7.188, 18.783], [5.788, 6.782, 24.458], [0.542, 1.581, 22.525], [7.54, 2.827, 24.108], [2.343, 5.483, 20.879], [7.777, 8.894, 19.134], [9.289, 9.219, 24.518], [6.303, 3.474, 17.218], [0.871, 1.93, 20.447], [9.291, 0.166, 23.001], [7.229, 0.989, 18.661], [7.538, 6.823, 22.504], [9.308, 4.393, 18.683], [8.119, 3.438, 19.866], [2.674, 6.076, 16.307], [8.969, 7.35, 12.958], [5.283, 7.899, 19.092], [4.125, 10.496, 18.741], [0.733, 3.942, 11.583], [2.279, 0.351, 17.453], [7.122, 1.765, 16.567], [5.766, 8.539, 16.68], [4.083, 2.7, 15.089], [7.337, 4.163, 13.498], [2.058, 5.076, 13.58], [7.192, 6.942, 20.184], [0.635, 0.763, 18.851], [5.216, 7.531, 11.664], [2.211, 7.046, 14.225], [5.538, 7.936, 13.867], [7.35, 5.609, 18.363], [6.602, 7.54, 15.257], [1.243, 3.625, 16.065], [9.337, 3.084, 16.958], [7.236, 2.437, 14.85]]}, "structure_after_r2SCAN": {"cell_angstrom": [10.5, 10.5, 30.0], "elements": "O O Si Si Si Si O Si O O O Si O O O O O O O O Si Si Si Si O O O O O O O Si O O O O O O Si O Si O O O Si Si Si Si O O Si Si Si O O O Si O O O O O O Si Si Si O O O O O O Hf O O O Hf O Hf O O Hf Hf O Hf O O O O Hf O Hf Hf O O O O O O O O O O O O O O O O Hf O O Hf Hf O Hf O O O O Hf Hf Hf O Hf Hf Hf Hf O O O O O O Hf O O O O Hf Hf O O Hf O O Ho O O O Ho Nb O O Ho O Ho O Ho Ho O O Nb O O O", "tags": "0100001111100111010100100100001000100110110110111110111110110001001100001121112222212221222111221122212121111112122221121212122112112221121121211111111111111111111111", "positions_angstrom": [[1.488, 1.186, 7.269], [4.236, 1.391, 10.498], [5.208, 3.607, 6.613], [2.001, 6.512, 8.834], [0.108, 1.765, 7.963], [2.524, 10.424, 7.043], [8.879, 5.278, 12.124], [-0.174, 2.648, 15.704], [8.34, 0.319, 16.544], [9.324, 10.061, 10.745], [8.769, 2.774, 11.882], [10.142, 4.735, 8.263], [2.964, 9.984, 8.562], [1.438, 9.747, 10.804], [4.692, 9.599, 10.631], [9.879, 2.906, 14.127], [0.076, 7.246, 5.469], [3.123, 8.145, 12.361], [6.92, 10.474, 6.481], [4.821, 5.738, 10.239], [5.449, 0.636, 6.815], [6.545, 5.991, 6.754], [4.864, 4.501, 11.581], [3.738, 6.014, 6.478], [5.057, 3.62, 8.229], [5.111, 3.267, 12.762], [7.717, 6.801, 5.998], [5.443, 2.107, 6.136], [2.614, 6.814, 5.645], [1.752, 9.341, 6.111], [3.264, 4.298, 11.287], [5.653, 4.68, 9.292], [9.348, 0.839, 7.454], [1.266, 7.563, 7.837], [8.952, 0.465, 13.628], [9.539, 5.99, 7.442], [3.376, 6.123, 8.063], [7.321, 8.29, 11.108], [9.572, 4.115, 11.235], [9.103, 8.836, 6.584], [7.805, 9.634, 10.355], [0.305, 1.434, 9.542], [10.342, 3.314, 7.483], [2.558, 2.463, 12.868], [5.769, 5.024, 17.316], [9.23, 7.217, 6.398], [5.261, 0.514, 11.482], [9.581, 1.785, 12.971], [6.106, 3.806, 10.586], [9.29, 4.35, 9.633], [4.053, 2.248, 13.476], [4.172, 0.146, 9.44], [2.07, 3.943, 12.328], [7.604, 6.006, 14.475], [0.597, 7.686, 12.282], [2.233, 7.258, 10.202], [1.81, 8.267, 11.407], [7.96, 9.428, 8.678], [4.751, 0.789, 12.994], [0.34, 1.213, 12.121], [6.523, 4.466, 6.187], [3.907, 4.44, 6.05], [3.986, 0.092, 6.295], [0.236, 0.347, 10.772], [1.427, 7.761, 6.221], [8.323, 10.082, 7.252], [5.587, 5.595, 12.571], [0.167, 7.395, 14.848], [5.176, 6.732, 6.287], [1.083, 5.178, 8.874], [6.45, 5.825, 8.405], [5.37, 0.556, 8.434], [6.871, 1.991, 20.094], [4.206, 5.03, 18.014], [7.216, 4.407, 22.295], [10.464, 9.184, 16.953], [3.762, 7.345, 17.338], [9.033, 5.892, 20.256], [7.217, 8.188, 23.674], [0.222, 6.941, 22.092], [3.717, 4.412, 22.304], [5.467, 5.523, 22.578], [3.715, 8.19, 23.679], [0.064, 3.676, 19.165], [5.467, 0.279, 22.586], [0.217, 4.412, 22.304], [8.966, 1.642, 24.066], [5.601, 0.604, 16.3], [1.966, 1.646, 24.074], [3.716, 2.942, 23.698], [5.467, 1.644, 24.064], [0.357, 6.792, 19.921], [3.72, 4.544, 20.056], [0.36, 1.076, 15.653], [1.967, 9.339, 24.11], [1.966, 4.091, 24.117], [6.823, 0.367, 11.024], [-0.331, 8.607, 19.651], [8.963, 4.087, 24.116], [0.219, 9.666, 22.294], [3.709, 1.693, 22.111], [1.95, 0.476, 20.486], [1.965, 6.896, 24.057], [2.402, 2.961, 20.15], [7.215, 1.689, 22.109], [2.875, 2.231, 17.654], [2.59, 8.544, 16.096], [8.965, 0.767, 20.35], [5.388, 5.56, 20.507], [3.66, 1.311, 19.839], [5.027, 2.901, 19.874], [3.705, 6.942, 22.093], [9.212, 10.031, 18.735], [0.218, 8.189, 23.678], [5.469, 9.335, 24.106], [1.967, 0.285, 22.591], [7.217, 9.662, 22.287], [10.14, 6.204, 17.934], [5.328, 6.035, 16.086], [3.715, 9.666, 22.294], [0.808, 7.311, 16.806], [0.216, 2.942, 23.698], [5.721, 9.803, 18.12], [8.968, 6.892, 24.046], [9.465, 9.966, 15.308], [8.967, 5.522, 22.578], [1.966, 5.529, 22.582], [2.96, 3.717, 16.427], [5.443, 0.348, 20.4], [5.47, 4.088, 24.116], [8.093, 8.523, 14.745], [2.022, 7.427, 18.441], [5.465, 6.895, 24.044], [0.218, 1.694, 22.111], [7.216, 2.94, 23.694], [2.013, 5.631, 20.458], [7.486, 8.926, 18.779], [8.965, 9.332, 24.104], [6.008, 3.49, 16.934], [0.54, 1.994, 20.056], [8.968, 0.279, 22.587], [6.965, 1.05, 18.366], [7.215, 6.935, 22.09], [9.032, 4.475, 18.373], [7.843, 3.521, 19.544], [2.469, 5.977, 16.182], [9.19, 7.15, 13.243], [5.028, 7.889, 18.804], [3.774, 10.368, 18.334], [0.649, 3.92, 11.523], [1.93, 0.174, 17.151], [6.906, 1.815, 16.36], [5.57, 8.542, 16.438], [3.9, 2.634, 15.028], [7.213, 4.192, 13.341], [2.069, 5.056, 13.472], [6.917, 7.004, 19.827], [0.309, 0.857, 18.426], [5.242, 7.533, 11.552], [2.22, 7.052, 14.101], [5.492, 7.971, 13.689], [7.072, 5.664, 18.016], [6.464, 7.516, 15.099], [1.079, 3.6, 16.0], [9.079, 3.088, 16.69], [7.118, 2.449, 14.651]]}, "notes_on_the_results": {"known_limit": "Where our DFT code holds a lanthanide's 4f shell in the core, it uses pslibrary's PAW files with an added f projector. That projector was set by agreement with VASP, so a repeat in VASP isn't wholly independent. "}, "run_times": ["melt and quench of 2 cells with the learned potential PET-MAD, 64 runs (166 atoms): 2,017 to 4,886 s each on 4 vCPUs (AMD EPYC, Intel Xeon).", "r²SCAN relaxation in our DFT code, 128 runs (166 atoms): 128 to 1,450 s each on 16 vCPUs (AMD EPYC, Intel Xeon).", "HSE06 single point in our DFT code, 4 runs (166 atoms): 413 to 630 s each on 16 vCPUs (AMD EPYC)."]}